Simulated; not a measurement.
{"material": "amorphous Sb₃₃Ge₁₄Se₅₃", "nominal_atomic_percent": {"Ge": 14.0, "Sb": 33.0, "Se": 53.0}, "how_its_cells_were_made": "A learned potential (a NEP) cooled 6 melts of about 100 atoms (starting temperature 1200 K) at 0.7 K/ps, under 0.3 GPa, and another, PET-MAD, annealed them. VASP, in r²SCAN+rVV10 without spin, then relaxed each glass's atoms and volume at 0 K. The melts were cooled under a load, which was chosen to bring six trial glasses near their measured densities. So fast a quench leaves more disorder than a real glass has, and the composition may really crystallise or unmix.", "cell": "Number 1 of 6. One cell's values scatter about the glass's.", "atoms_in_the_cell": {"Ge": 14, "Sb": 32, "Se": 52}, "structure": {"method": "A learned potential's quench, last relaxed in r²SCAN+rVV10 by our DFT code.", "cubic_cell_side_angstrom": 14.355, "positions_angstrom": {"Ge": [[7.96, 8.98, 12.17], [10.98, 7.63, 8.61], [11.13, 2.69, 0.97], [12.08, 6.03, 14.32], [7.39, 12.26, 14.08], [5.38, 6.3, 11.78], [11.12, 10.7, 11.44], [0.19, 13.46, 10.09], [12.76, 7.33, 10.48], [8.32, 13.24, 5.35], [5.15, 11.92, 11.64], [8.3, 6.17, 7.19], [0.37, 3.87, 4.88], [1.57, 1.45, 7.54]], "Sb": [[14.25, 6.82, 6.79], [11.06, 13.64, 12.1], [8.21, 2.36, 9.62], [2.67, 11.35, 6.51], [6.34, 2.96, 13.82], [4.56, 8.28, 13.52], [6.73, 7.93, 10.06], [7.88, 2.47, 6.7], [10.94, 9.0, 1.25], [13.65, 0.33, 3.87], [4.41, 0.11, 0.5], [0.36, 10.06, 8.87], [2.52, 9.54, 1.76], [5.15, 1.31, 6.05], [0.02, 12.04, 1.54], [9.56, 13.32, 2.13], [3.99, 1.12, 8.63], [4.53, 4.1, 5.48], [10.56, 13.44, 9.2], [6.47, 5.16, 1.89], [4.88, 12.27, 4.85], [10.12, 4.5, 6.16], [8.75, 9.35, 4.15], [1.83, 6.61, 1.38], [3.25, 2.14, 11.93], [7.95, 8.82, 6.89], [5.37, 8.1, 5.66], [1.11, 1.43, 1.91], [4.07, 12.59, 8.73], [11.83, 2.03, 11.7], [1.47, 5.14, 11.78], [10.34, 5.47, 3.21]], "Se": [[5.69, 1.25, 11.89], [13.92, 6.06, 4.32], [1.76, 7.27, 13.2], [13.08, 9.12, 6.96], [0.08, 1.38, 9.45], [9.82, 6.27, 0.53], [2.39, 0.08, 13.28], [8.93, 6.2, 9.58], [2.95, 14.02, 2.6], [7.07, 8.48, 14.29], [11.94, 11.48, 0.97], [11.18, 8.44, 3.89], [9.42, 3.01, 2.58], [13.48, 9.55, 11.24], [3.77, 5.18, 10.43], [9.98, 3.03, 13.26], [5.3, 9.91, 3.82], [13.64, 13.18, 12.24], [7.21, 4.93, 12.39], [12.77, 2.53, 4.85], [4.47, 9.57, 11.17], [8.11, 14.14, 9.91], [6.66, 12.22, 6.76], [2.17, 12.2, 10.51], [13.0, 4.2, 1.17], [3.56, 8.99, 7.27], [8.43, 11.03, 1.39], [7.89, 6.35, 3.76], [10.12, 10.85, 9.2], [3.8, 3.61, 14.1], [2.09, 3.4, 3.34], [10.79, 2.59, 9.38], [0.62, 10.32, 3.4], [12.11, 5.46, 7.74], [0.64, 6.59, 9.79], [7.77, 11.43, 11.84], [1.33, 10.69, 14.11], [12.21, 0.64, 1.12], [5.93, 3.21, 3.48], [12.57, 5.48, 12.07], [10.02, 11.67, 4.77], [4.45, 6.82, 2.09], [1.36, 3.84, 7.09], [6.19, 4.99, 7.51], [7.29, 14.05, 3.39], [9.67, 0.54, 6.29], [13.51, 12.28, 8.33], [1.35, 14.33, 5.74], [8.27, 0.04, 14.27], [13.25, 8.0, 0.54], [10.25, 8.48, 12.28], [5.01, 11.9, 0.01]]}}, "density": {"method": "The volume that VASP's r²SCAN+rVV10 gave after the learned potential's quench.", "known_error": "It was about 4% under the measured density in 32 chalcogenide glasses and films.", "g_per_cm3": 5.06}, "thermal_conductivity": {"method": "Calculated by the harmonic theory of Allen and Feldman, in r²SCAN+rVV10 without spin, by our plane-wave PAW DFT code. That relaxed the cell's atoms again at its volume, to 0.003 eV/Å, and found its force constants by perturbation theory, at 300 eV and Γ. They were interpolated to 4×4×4 wavevectors, with the long-ranged forces of the Born charges. A mode's diffusivity sums its couplings to the others by the heat flux, and we gave that sum's delta function a Gaussian's standard deviation of 0.36 meV, which is four spacings of the lower half of the modes. The modes have Bose–Einstein statistics, and the structure is frozen at every temperature. Anharmonicity, the long free paths of sound waves, any electrons' heat and a film's interfaces are left out.", "known_error": "It usually reads low, and it failed its check on changes. For about 35 chalcogenide glasses and films at room temperature, it gave a median of about 0.75 of the measured value, and 0.6 to 1.15 for eight in ten. Most bulk selenides read about 0.7, as did Ge₂Sb₂Te₅, the best-measured film, while one laboratory's films and two Te-rich glasses mostly read high. It followed the changes among bulk Ge–Ga–Se glasses, but among like tellurides it did worse than assuming none. Other temperatures are unchecked, and many such glasses soften or crystallise below 600 K.", "at_300_k_w_per_m_k": 0.157, "along_x_y_and_z_at_300_k_w_per_m_k": [0.151, 0.176, 0.143], "by_temperature_w_per_m_k": {"100 K": 0.141, "150 K": 0.15, "200 K": 0.154, "250 K": 0.156, "300 K": 0.157, "400 K": 0.158, "500 K": 0.158, "600 K": 0.159}}, "dielectric_response": {"method": "Perturbation theory in r²SCAN+rVV10 by our DFT code, on one shifted k-point, with the ions' part from the harmonic modes at Γ. One soft mode can dominate that part in a cell.", "known_error": "These weren't checked against measurements, and defect levels in a quenched cell's gap can inflate them. In 99 chalcogenide cells the electronic constant was a median 6% above that of a method in VASP, and the static one 9%. In this cell, the program warned that the k-points may be too few for this response.", "electronic_dielectric_constant": 11.4, "static_dielectric_constant": 23.4, "mean_born_charges_e": {"Ge": 2.45, "Sb": 2.15, "Se": -1.98}}, "run_times": ["r²SCAN+rVV10 relaxation, perturbation theory with a field and Allen–Feldman sums in our DFT code (98 atoms): 730 s on 16 vCPUs (AMD EPYC)."]}